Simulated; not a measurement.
{"what": "the Ga 2p and N 1s XPS lines at a defect", "defect": "a vacancy of N", "place": "6.0 Å into the GaN from interface 2, the N face, (000-1), of GaN under Si₃N₄", "stack": "Si₃N₄ on the polar faces of GaN", "series": ["XPS lines: the N vacancy in a stack of Si₃N₄ on the polar faces of GaN, by its depth at interface 1, the Ga face, (0001), of GaN under Si₃N₄"], "model": "The clean cell has 292 atoms and is 11.5 × 11.5 Å in the plane. It repeats 12 Å of GaN and 11 Å of amorphous Si₃N₄, with no vacuum. In the plane the GaN has r²SCAN's lattice constant (a = 3.184 Å). The film is one small network of about 3.0 g/cm³, which stands in for the glass. 10% of its atoms are H, which its band edges and permittivity leave out. Interface 1 has 13 Ga–N bonds to the film. Interface 2 has seven N–Si bonds to the film, with three threefold N atoms left unbonded to it. Both faces' bonding was chosen by counting electrons, to fill every bond and to offset the crystal's polarisation. In r²SCAN the highest filled level, which lies mostly on N in the film, is 0.4 eV over the channel's valence edge. The cell has one twofold N atom, five fourfold N atoms and one fivefold Si atom. The cell is one of 48 networks that were annealed by switching bonds under a model of springs, with 21 H atoms on chosen sorts of site. The learned potential PET-MAD relaxed the lowest, and r²SCAN chose among eight for a low energy, a clean gap, a small field in the channel and a usual density. The cell was aged until 47 anneals and pushes with PET-MAD proposed nothing that r²SCAN put 0.01 eV lower. r²SCAN then relaxed its atoms and its period. A real interface has many local structures, and this is only one.", "method": "XPS binding energies by ΔSCF in VASP 6.6.1, with plane waves to 420 eV and PAW potentials, in the screened hybrid HSE06, the meta-GGA r²SCAN and the GGA PBEsol, each self-consistent. A binding energy is the total energy with one core electron taken from one atom, less the ground state's, with the atoms held. The valence electrons relax about the hole. The hole is spherical and has no spin, and the other core electrons are frozen, so there are no multiplets, spin–orbit splittings, satellites or widths. The structures were relaxed beforehand in our DFT code's HSE06. The runs have the one k-point (¼, ¼, ¼). The electron leaves the cell, and the hole's periodic images are removed by this study's own solution of Komsa and Pasquarello's model, with the layers' calculated optical permittivities. That leaves a lone hole at its nearest interface, with the thick layer on each side going on for ever, and with any layer of under 8.5 Å between them as it is. No layer has free carriers. The defect has the lowest form that a search found near its site, from starts that were built by rule or proposed by learned potentials. It's named as it was built, and its bonds show what it became. Only a few of the added and near atoms have a hole. Most near ones were picked for a bond to an added atom or for the largest change of their potential in our DFT code, so they aren't typical. Each charge has the spin that a search for lower electronic states found in our DFT code, and keeps it with the hole. Of the charges that stayed at the defect, those given are up to three that HSE06 has lowest as the Fermi level crosses the gap of GaN, with the one at its top, and the neutral one of a bare O vacancy. None under −4 was tried, and those over +4 only for some impurities and added protons. The defect's own images are removed by that model too, with static permittivities, and its cell is lined up with the clean stack at the far atoms. The PAW files are Ga_d, H, N and Si_GW. VASP's warning from BRMIX comes once, as a charged cell's run starts from neutral atoms' densities, and is harmless there. Where mixing didn't settle, a run went on by direct minimisation, and any error from FEXCP is that first try's.", "known_errors": "Against measurements, this study's HSE06 values (r²SCAN's at metals) were off on average by 0.32 eV (28.4%) in 55 shifts of atoms at interfaces or defects (with the right sign in 50 of the 51 of 0.3 eV or more), 0.33 eV (12.1%) in 16 shifts between layers (with the right sign in 16 of the 16 of 0.3 eV or more) and 0.42 eV (42% of a typical shift of 1 eV) in 38 lines counted from another element's or from a metal's Fermi level. Our marks are 25% with nine right signs in ten for each of the first two groups, and 0.5 eV for the third. By those, the first misses. Without GeO₂'s values, whose miss led us to change Ge's PAW file, the first group was 0.29 eV (26.6%) off, and the first misses. 49 more measured values have no calculated one. A measured peak's assignment to a bonding is itself often inferred, and some were measured on another shell, as Ga's and Ge's 3d. Of the shifts in the first two groups, Ga's 6 were 0.39 eV (55%) off, too small. As a test of the frozen core, HSE06's shifts between gas molecules were set against all-electron ΔSCF in PySCF: Ga 2p was, on average over 2 shifts, 0.08 eV (5%) too large; N 1s was, on average over 5 shifts, 0.07 eV (2%) off. In r²SCAN, a cell of twice the area moved six shifts in three clean stacks by up to 0.04 eV (4% of a shift of 1 eV), and a 4 × 4 mesh of k-points by up to 0.01. A shift between two layers includes this model's interface dipole. Its error can only be judged from the band offsets, which have the functional's own error too. In our DFT code's HSE06 its barrier for holes from amorphous Si₃N₄ into GaN, at its (0001) face, is 0.10 eV (23%) over the median of 4 laboratories' measurements, which span 1.6 eV. In our DFT code's HSE06 its barrier for holes from GaN into amorphous Si₃N₄, at its (000-1) face, is 0.51 eV (11% of the latter layer's calculated gap) under the median of 2 laboratories' measurements. Over this study's defects the size checks average 0.02, 0.03 and 0.07 eV at charges 0, ±1 and ±2 (about 9, 3 and 6% of the initial-state changes), though far-reaching forms have none. At ±3 and ±4, where few have one, the correction for the defect's images averages 0.4 eV (25%). No higher charge has one, so those are the least sure. ", "notes": ["An unpaired electron splits the lines of the atoms that it lies on, and the values are of the mean.", "No value is given where a run didn't converge or gave no result. That is so in HSE06 for Ga87 in charge +3.", "No value is given where the hole pulls an empty level under the filled ones, and draws electrons into it, which sudden photoemission need not do. That is so in r²SCAN and PBEsol for Ga87 in charge +3, and in PBEsol for N72 in charge +3.", "A hole and its periodic images can pull an empty level under the filled ones, and the lowest state then has electrons in that level, which sudden photoemission need not put there. Where that happened or was likely, or the run didn't settle, the value is instead that of the state which direct minimisation reaches from the ground state's orbitals, with no empty bands, of which VASP warns. That is so in r²SCAN for N72 in charge +3."], "conventions": "A shift is positive where the binding energy is higher, and counts from a layer's mean line in the clean stack: Ga 2p and N 1s from that of the GaN. A mean line is that of the layer's regular inner atoms, with their mean initial state and the mean screening of up to three of them. A shift's initial-state part is that of the core's Kohn–Sham level in the ground state, and its final-state part is the rest, which comes from how the hole is screened. Each binding energy is calculated as a difference from the same line in a gas, and put on an absolute scale by the measured N 1s at 405.56 eV in NH₃ (as given in Huang, J. Chem. Theory Comput., 20, 7990, 2024). A shift uses no measured value. The valence edge of GaN is its bulk's, at the layer's middle in the clean stack, in each functional's own bands, and a crystal's includes spin–orbit coupling. Its distance from this cell's last filled level is our DFT code's, with r²SCAN's for PBEsol. A measurement from the Fermi level is higher by that level's height over the edge. An IAO charge is an atom's charge in our DFT code's intrinsic atomic orbitals, in HSE06, without the hole. Atoms keep their numbers in the clean stack. A depth counts from the plane that divides two layers, which an interface's own atoms can lie on either side of. Interface 1 is the Ga face, (0001), of GaN under Si₃N₄. Interface 2 is the N face, (000-1), of GaN under Si₃N₄. Added atoms follow the last. A change is an atom's binding energy with the defect, less its own in the clean stack. Places in Å count from the defect's centre, with z across the layers. A size check is what a cell of twice the area, relaxed again, would add to a line's initial-state part, going by the potential at that atom in our DFT code's HSE06. The values don't include it.", "mean_lines_of_the_clean_stack": [{"line": "Ga 2p", "layer": "GaN", "inner_atoms": 45, "of_which_a_hole_counts_in_the_mean": 1, "shift_eV": "the zero", "Ga 2p binding energy from the valence edge of GaN, less that of gaseous GaCl₃ from the vacuum, eV": {"HSE06": -11.12, "r²SCAN": -10.55, "PBEsol": -10.24}, "standard_deviation_of_their_initial_state_shifts_in_PBEsol_eV": 0.06, "slope_of_the_layer's_initial_state_shifts_along_z_in_PBEsol_eV_per_nm": -0.04, "part of the line that is screening by the other layers, in the continuum model, eV": 0.02}, {"line": "N 1s", "layer": "GaN", "inner_atoms": 45, "of_which_a_hole_counts_in_the_mean": 1, "shift_eV": "the zero", "N 1s binding energy from the valence edge of GaN, eV": {"HSE06": 395.25, "r²SCAN": 395.7, "PBEsol": 396.15}, "standard_deviation_of_their_initial_state_shifts_in_PBEsol_eV": 0.08, "slope_of_the_layer's_initial_state_shifts_along_z_in_PBEsol_eV_per_nm": -0.04, "part of the line that is screening by the other layers, in the continuum model, eV": 0.02}, {"line": "N 1s", "layer": "amorphous Si₃N₄", "inner_atoms": 38, "of_which_a_hole_counts_in_the_mean": 3, "shift_eV": {"HSE06": 0.13, "r²SCAN": 0.16, "PBEsol": 0.1}, "N 1s binding energy from the valence edge of GaN, eV": {"HSE06": 395.39, "r²SCAN": 395.87, "PBEsol": 396.26}, "standard_deviation_of_their_initial_state_shifts_in_PBEsol_eV": 0.32, "slope_of_the_layer's_initial_state_shifts_along_z_in_PBEsol_eV_per_nm": 0.22, "part of the line that is screening by the other layers, in the continuum model, eV": -0.03}], "the_same_atoms_in_the_clean_stack": [{"atom": "Ga87", "place": "5.9 Å into the GaN from interface 1", "bonds_angstrom": {"N102": 1.944, "N71": 1.944, "N74": 1.946, "N73": 1.954}, "iao_charge": 0.86, "Ga 2p shift, eV": {"HSE06": 0.02, "r²SCAN": 0.02, "PBEsol": 0.02}, "parts_of_PBEsol's_shift_eV": {"initial_state": 0.01, "final_state": 0.01}}, {"atom": "N72", "place": "6.0 Å into the GaN from interface 2", "bonds_angstrom": {"Ga84": 1.943, "Ga57": 1.943, "Ga79": 1.944, "Ga77": 1.951}, "iao_charge": -0.86, "N 1s shift, eV": {"HSE06": 0.0, "r²SCAN": 0.0, "PBEsol": 0.0}, "parts_of_PBEsol's_shift_eV": {"initial_state": -0.03, "final_state": 0.03}}], "with_the_defect": [{"charge": "+3", "net_spin_moment_mu_B": 0, "Fermi levels at which our DFT code's HSE06 has it lowest of the charges that stayed at the defect, in eV over the valence edge of GaN where that layer comes nearest, in a gap of 3.21 eV": [0.0, 0.32], "place": "6.0 Å into the GaN from interface 2", "atoms_with_a_hole": [{"atom": "Ga87", "which": "2.4 Å from the defect's centre", "place": "5.8 Å into the GaN from interface 1", "bonds_angstrom": {"N74": 1.86, "N102": 1.862, "N73": 1.867}, "bond_angles_degrees": [117, 118, 120], "iao_charge": 0.88, "size_check_eV": 0.0}, {"atom": "N72", "which": "3.2 Å from the defect's centre", "place": "6.0 Å into the GaN from interface 2", "bonds_angstrom": {"Ga84": 1.86, "Ga57": 1.955, "Ga79": 1.956, "Ga77": 2.012}, "iao_charge": -0.84, "N 1s shift, eV": {"HSE06": 1.34, "r²SCAN": 1.14}, "change_eV": {"HSE06": 1.34, "r²SCAN": 1.14}, "size_check_eV": -0.01}], "near_atoms_angstrom": {"Ga87": [2.16, 0.64, 0.7], "Ga56": [0.0, -0.01, -2.37], "Ga83": [-0.54, -2.19, 0.72], "Ga84": [-1.63, 1.55, 0.75], "N102": [1.77, 0.53, 2.52], "Ga116": [0.0, -0.02, 3.15], "N99": [-1.34, 1.26, 2.56], "N42": [1.78, 0.52, -2.54], "N98": [-0.44, -1.82, 2.55], "N39": [-1.33, 1.28, -2.59], "N38": [-0.42, -1.79, -2.6], "N65": [-2.22, -2.29, -0.07], "N72": [-0.88, 3.08, -0.01], "N68": [0.9, -3.07, -0.05], "N66": [-3.12, 0.77, -0.04], "N73": [3.13, -0.77, -0.06], "N74": [2.23, 2.34, -0.06]}, "PBEsol's initial-state changes of the near atoms' lines, with no hole, eV": {"Ga87 2p": 1.95, "Ga56 2p": 1.97, "Ga83 2p": 1.92, "Ga84 2p": 1.94, "N102 1s": 1.36, "Ga116 2p": 1.16, "N99 1s": 1.34, "N42 1s": 1.35, "N98 1s": 1.32, "N39 1s": 1.33, "N38 1s": 1.33, "N65 1s": 1.3, "N72 1s": 1.3, "N68 1s": 1.26, "N66 1s": 1.3, "N73 1s": 1.29, "N74 1s": 1.29}}, {"charge": "+1", "net_spin_moment_mu_B": 0, "Fermi levels at which our DFT code's HSE06 has it lowest of the charges that stayed at the defect, in eV over the valence edge of GaN where that layer comes nearest, in a gap of 3.21 eV": [0.33, 3.08], "place": "6.0 Å into the GaN from interface 2", "atoms_with_a_hole": [{"atom": "Ga87", "which": "2.0 Å from the defect's centre", "place": "5.9 Å into the GaN from interface 1", "bonds_angstrom": {"N74": 1.922, "N102": 1.923, "N73": 1.93}, "bond_angles_degrees": [110, 110, 112], "iao_charge": 0.71, "Ga 2p shift, eV": {"HSE06": 0.7, "r²SCAN": 0.61, "PBEsol": 0.57}, "parts_of_PBEsol's_shift_eV": {"initial_state": 0.97, "final_state": -0.4}, "change_eV": {"HSE06": 0.68, "r²SCAN": 0.59, "PBEsol": 0.56}, "parts_of_PBEsol's_change_eV": {"initial_state": 0.96, "final_state": -0.4}, "size_check_eV": 0.0}, {"atom": "N72", "which": "3.2 Å from the defect's centre", "place": "6.0 Å into the GaN from interface 2", "bonds_angstrom": {"Ga84": 1.919, "Ga57": 1.946, "Ga79": 1.947, "Ga77": 1.973}, "iao_charge": -0.85, "N 1s shift, eV": {"HSE06": 0.44, "r²SCAN": 0.41, "PBEsol": 0.39}, "parts_of_PBEsol's_shift_eV": {"initial_state": 0.45, "final_state": -0.06}, "change_eV": {"HSE06": 0.44, "r²SCAN": 0.41, "PBEsol": 0.38}, "parts_of_PBEsol's_change_eV": {"initial_state": 0.48, "final_state": -0.1}, "size_check_eV": 0.0}], "near_atoms_angstrom": {"Ga56": [0.0, -0.01, -1.88], "Ga87": [1.82, 0.54, 0.58], "Ga84": [-1.36, 1.3, 0.62], "Ga83": [-0.46, -1.85, 0.61], "N42": [1.76, 0.52, -2.49], "N102": [1.75, 0.53, 2.5], "N99": [-1.33, 1.25, 2.53], "N39": [-1.31, 1.26, -2.54], "N98": [-0.44, -1.8, 2.53], "N38": [-0.41, -1.76, -2.57], "Ga116": [0.01, -0.02, 3.16], "N65": [-2.21, -2.28, -0.05], "N72": [-0.87, 3.06, 0.0], "N68": [0.89, -3.05, -0.04], "N66": [-3.09, 0.77, -0.03], "N73": [3.1, -0.75, -0.04], "N74": [2.22, 2.32, -0.04]}, "PBEsol's initial-state changes of the near atoms' lines, with no hole, eV": {"Ga56 2p": 0.95, "Ga87 2p": 0.96, "Ga84 2p": 0.96, "Ga83 2p": 0.98, "N42 1s": 0.49, "N102 1s": 0.54, "N99 1s": 0.53, "N39 1s": 0.48, "N98 1s": 0.54, "N38 1s": 0.47, "Ga116 2p": 0.37, "N65 1s": 0.48, "N72 1s": 0.48, "N68 1s": 0.49, "N66 1s": 0.48, "N73 1s": 0.48, "N74 1s": 0.46}}, {"charge": "0", "net_spin_moment_mu_B": 1, "hirshfeld_spins_in_dft's_HSE06": {"Ga56": 0.12, "Ga83": 0.16, "Ga84": 0.13, "Ga87": 0.14}, "Fermi levels at which our DFT code's HSE06 has it lowest of the charges that stayed at the defect, in eV over the valence edge of GaN where that layer comes nearest, in a gap of 3.21 eV": [3.09, 3.19], "place": "6.0 Å into the GaN from interface 2", "atoms_with_a_hole": [{"atom": "Ga87", "which": "1.9 Å from the defect's centre", "place": "6.0 Å into the GaN from interface 1", "bonds_angstrom": {"N74": 1.951, "N73": 1.958, "N102": 1.988, "Ga56": 2.839}, "iao_charge": 0.62, "Ga 2p shift, eV": {"HSE06": -0.26, "r²SCAN": -0.28, "PBEsol": -0.26}, "parts_of_PBEsol's_shift_eV": {"initial_state": 0.31, "final_state": -0.57}, "change_eV": {"HSE06": -0.28, "r²SCAN": -0.29, "PBEsol": -0.27}, "parts_of_PBEsol's_change_eV": {"initial_state": 0.31, "final_state": -0.58}, "size_check_eV": 0.0}, {"atom": "N72", "which": "3.1 Å from the defect's centre", "place": "6.0 Å into the GaN from interface 2", "bonds_angstrom": {"Ga57": 1.944, "Ga79": 1.949, "Ga77": 1.974, "Ga84": 1.989}, "iao_charge": -0.84, "N 1s shift, eV": {"HSE06": 0.0, "r²SCAN": -0.01, "PBEsol": -0.01}, "parts_of_PBEsol's_shift_eV": {"initial_state": 0.1, "final_state": -0.11}, "change_eV": {"HSE06": 0.0, "r²SCAN": -0.01, "PBEsol": -0.01}, "parts_of_PBEsol's_change_eV": {"initial_state": 0.13, "final_state": -0.14}, "size_check_eV": 0.0}], "near_atoms_angstrom": {"Ga56": [0.12, 0.03, -1.82], "Ga87": [1.74, 0.54, 0.45], "Ga84": [-1.35, 1.14, 0.64], "Ga83": [-0.55, -1.72, 0.64], "N102": [1.72, 0.52, 2.44], "N39": [-1.27, 1.25, -2.53], "N38": [-0.39, -1.72, -2.55], "N72": [-0.88, 2.98, 0.03], "N68": [0.84, -2.99, -0.01], "Ga116": [-0.01, -0.02, 3.15], "N99": [-1.35, 1.25, 2.58], "N98": [-0.46, -1.82, 2.58], "N73": [3.13, -0.75, -0.06], "N42": [1.85, 0.55, -2.58], "N66": [-3.14, 0.76, -0.02], "N65": [-2.26, -2.32, -0.05], "N74": [2.24, 2.35, -0.06]}, "PBEsol's initial-state changes of the near atoms' lines, with no hole, eV": {"Ga56 2p": 0.4, "Ga87 2p": 0.31, "Ga84 2p": 0.38, "Ga83 2p": 0.31, "N102 1s": 0.19, "N39 1s": 0.11, "N38 1s": 0.13, "N72 1s": 0.13, "N68 1s": 0.13, "Ga116 2p": 0.01, "N99 1s": 0.06, "N98 1s": 0.03, "N73 1s": 0.01, "N42 1s": -0.06, "N66 1s": 0.01, "N65 1s": -0.03, "N74 1s": -0.03}}, {"charge": "−1", "net_spin_moment_mu_B": 0, "Fermi levels at which our DFT code's HSE06 has it lowest of the charges that stayed at the defect, in eV over the valence edge of GaN where that layer comes nearest, in a gap of 3.21 eV": [3.19, 3.21], "place": "6.0 Å into the GaN from interface 2", "new_bonds_angstrom": {"Ga56–Ga87": 2.61, "Ga83–Ga84": 2.68}, "atoms_with_a_hole": [{"atom": "Ga87", "which": "1.8 Å from the defect's centre", "place": "6.1 Å into the GaN from interface 1", "bonds_angstrom": {"N74": 1.976, "N73": 1.981, "N102": 2.063, "Ga56": 2.612}, "iao_charge": 0.55, "Ga 2p shift, eV": {"HSE06": -0.92, "r²SCAN": -0.9, "PBEsol": -0.84}, "parts_of_PBEsol's_shift_eV": {"initial_state": -0.33, "final_state": -0.51}, "change_eV": {"HSE06": -0.93, "r²SCAN": -0.92, "PBEsol": -0.86}, "parts_of_PBEsol's_change_eV": {"initial_state": -0.33, "final_state": -0.53}, "size_check_eV": -0.01}, {"atom": "N72", "which": "3.1 Å from the defect's centre", "place": "6.0 Å into the GaN from interface 2", "bonds_angstrom": {"Ga57": 1.941, "Ga79": 1.947, "Ga77": 1.973, "Ga84": 2.085}, "iao_charge": -0.84, "N 1s shift, eV": {"HSE06": -0.46, "r²SCAN": -0.45, "PBEsol": -0.43}, "parts_of_PBEsol's_shift_eV": {"initial_state": -0.28, "final_state": -0.15}, "change_eV": {"HSE06": -0.46, "r²SCAN": -0.46, "PBEsol": -0.43}, "parts_of_PBEsol's_change_eV": {"initial_state": -0.25, "final_state": -0.18}, "size_check_eV": 0.01}], "near_atoms_angstrom": {"Ga87": [1.69, 0.52, 0.33], "Ga56": [0.23, 0.07, -1.79], "Ga84": [-1.36, 0.99, 0.69], "Ga83": [-0.63, -1.59, 0.68], "N102": [1.7, 0.51, 2.39], "N72": [-0.89, 2.92, 0.06], "N68": [0.8, -2.95, 0.02], "N39": [-1.25, 1.23, -2.52], "N38": [-0.37, -1.69, -2.54], "Ga116": [-0.03, -0.03, 3.14], "N99": [-1.38, 1.26, 2.63], "N73": [3.15, -0.76, -0.08], "N98": [-0.48, -1.84, 2.63], "N66": [-3.18, 0.76, -0.02], "N74": [2.26, 2.38, -0.07], "N65": [-2.29, -2.35, -0.04], "N42": [1.92, 0.57, -2.68]}, "PBEsol's initial-state changes of the near atoms' lines, with no hole, eV": {"Ga87 2p": -0.33, "Ga56 2p": -0.31, "Ga84 2p": -0.31, "Ga83 2p": -0.36, "N102 1s": -0.16, "N72 1s": -0.25, "N68 1s": -0.25, "N39 1s": -0.31, "N38 1s": -0.28, "Ga116 2p": -0.37, "N99 1s": -0.48, "N73 1s": -0.47, "N98 1s": -0.51, "N66 1s": -0.5, "N74 1s": -0.49, "N65 1s": -0.54, "N42 1s": -0.68}}], "agreement_of_the_functionals_on_the_changes": {"margin": 0.1, "all methods": {"on_each_atom's_sign": {"agree": 6, "disagree": 0, "too_close_to_tell": 1}, "on_each_pair's_order": {"agree": 21, "disagree": 0}}, "r²SCAN against HSE06": {"on_each_atom's_sign": {"agree": 6, "disagree": 0, "too_close_to_tell": 1}, "on_each_pair's_order": {"agree": 21, "disagree": 0}, "mean_difference": -0.0471, "mean_absolute_difference_as_percent_of_the_mean_size": 8.5, "mean_absolute_difference_in_changes_between_atoms_as_percent_of_their_mean_size": 8.5}, "PBEsol against HSE06": {"on_each_atom's_sign": {"agree": 5, "disagree": 0, "too_close_to_tell": 1}, "on_each_pair's_order": {"agree": 15, "disagree": 0}, "mean_difference": -0.0133, "mean_absolute_difference_as_percent_of_the_mean_size": 10.8, "mean_absolute_difference_in_changes_between_atoms_as_percent_of_their_mean_size": 11.2}}, "median minutes for one hole on 32 CPUs, with each functional starting from the last one's orbitals": {"PBEsol": 5.4, "r²SCAN": 6.2, "HSE06": 47.2}, "run_times": ["single points of the ground state in VASP, in PBEsol, then r²SCAN, then HSE06, 5 runs (291 to 292 atoms): 5,045 to 8,676 s each on 32 vCPUs (AMD EPYC, Intel Xeon).", "single points with a core hole in VASP, in PBEsol, then r²SCAN, then HSE06, 15 runs (291 to 292 atoms): 1,924 to 7,572 s each on 32 vCPUs (AMD EPYC, Intel Xeon).", "single points with a core hole and no empty bands in VASP, from PBEsol's ground state, in PBEsol, then r²SCAN (291 atoms): 1,107 s on 32 vCPUs (AMD EPYC).", "single points with a core hole in VASP, in PBEsol, then r²SCAN (291 atoms): 709 s on 32 vCPUs (Intel Xeon)."]}